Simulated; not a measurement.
{"formula": "Na3Sr7Pt2", "space_group": "Cmmm", "property": "electric field gradients and quadrupole couplings", "method": {"name": "r²SCAN", "program": "dft", "known_error": "In our tests on 74 crystals, 83 quadrupole couplings of various elements lay typically 10% from the measured ones, and within 25% four times in five, though small ones can be far off."}, "notes": ["Spin–orbit coupling is left out, which can move the gradients at and beside Pt. In our tests it moved some heavy elements' by next to nothing, and Bi's in Bi₂Se₃ by over half."], "caution": "Some of these results are doubtful; see the notes after them.", "structure": {"cell": {"a": 5.979, "b": 29.781, "c": 5.981}, "sites": [["Na", "2a", 0, 0, 0], ["Na", "4i", 0, 0.2041, 0], ["Sr", "2c", 0.5, 0, 0.5], ["Sr", "4i", 0, 0.3993, 0], ["Sr", "4j", 0, 0.102, 0.5], ["Sr", "4j", 0, 0.3004, 0.5], ["Pt", "4j", 0, 0.3991, 0.5]], "relaxed_in": "r²SCAN", "starting_structure": "a calculated one from the Alexandria database"}, "values": {"sites": null}, "ground_state": {"method": "r²SCAN", "program": "dft", "energy_above_hull_meV_per_atom": 10, "magnetic_order": "none"}, "notes_on_the_results": {"notes": ["The gradients are for atoms at rest. Vzz is the tensor's principal value of largest size, in 10²¹ V/m², and η its asymmetry. A site's number counts its element's sites in the structure's order. None is given as a value, since a gradient at Pt didn't settle.", "The gradient at Pt didn't settle, since its Vzz of about −0.88 changes by 0.43 on a coarser mesh of k-points.", "Vzz at other sites: Na1 +0.03, Na2 −0.06, Sr1 −7.95, Sr2 −8.64, Sr3 −8.13, Sr4 −3.84.", "At another element's site that isn't called unsure, a coarser mesh of k-points may change the gradient by up to a quarter, or by 0.04 × 10²¹ V/m² where it is small."]}, "run_times": {"this_property": ["r²SCAN single point with electric field gradients, 2 runs (12 atoms, 800 eV cutoff): 39 s (243 k-points) and 65 s (432 k-points) on 16 vCPUs (Intel Xeon)."]}}